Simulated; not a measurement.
{"formula": "Na4ZnU3N8", "space_group": "R-3m", "property": "relaxed structure and formation energy", "method": {"name": "r²SCAN", "program": "dft", "known_error": "On compounds of Pa to Cm in our tests, with or without rVV10, it missed over 50 measured formation enthalpies by 0.07 to 0.08 eV per atom and 147 volumes by 2.2% on average. Its competing phases and elements may have used any of our builds. Put on one zero, their energies agreed within 0.13 meV per atom in nine of ten, but about one magnetic run in fifty ended in another state."}, "notes": ["A learned potential took the relaxation's first steps, and DFT finished it. No distortion of lower symmetry was looked for, except any that an order of spins or orbitals brings, so the crystal may be unstable against one.", "The values with spin–orbit coupling rest on a further run, with no atom moved. All the others leave it out. With Pa to Cm we haven't tested the coupling's effect on the formation energy against measurement, and it can differ much between functionals and between programs.", "The hull is built from a list of measured and predicted phases of these elements, in the same method. Most of those were relaxed by a learned potential and then loosely by DFT, which in a few left the potential's cell as it was.", "In our tests the cohesive energies of Th to Cm missed by up to 1 eV per atom.", "A label such as Na1 counts that element's sites, in the structure's order.", "The formation energy is relative to bcc Na, hcp Zn, α-U and N₂ molecules.", "Our list of phases has no other structure of this formula, so none was compared.", "One of its competing phases is an azide, and r²SCAN makes azides too stable beside N₂. In our tests without dispersion, 11 metal azides all came out below their measured formation enthalpies (Gray and Waddington, 1956, Proc. R. Soc. Lond. A 235, 106), by 0.5 to 1.1 eV for each N₃ group. So an azide can seem stable though the real one would release energy by giving off N₂.", "In our tests against measurement, r²SCAN bound U₂N₃ too strongly, by 0.12 to 0.15 eV per atom, though it had UN's formation energy right.", "Uranium has no stable isotope, so this crystal is radioactive.", "The gap in r²SCAN is typically 20 to 30% too narrow, by our tests.", "With spin–orbit coupling a gap in r²SCAN is usually too narrow, so it needn't be nearer the real one than the gap without."], "caution": "Some of these results are doubtful; see the notes after them.", "structure": {"cell": {"a": 6.828, "c": 16.723}, "sites": [["Na", "3a", 0, 0, 0], ["Na", "9e", 0.5, 0, 0], ["Zn", "3b", 0, 0, 0.5], ["U", "9d", 0.5, 0, 0.5], ["N", "6c", 0, 0, 0.2298], ["N", "18h", 0.1537, 0.8463, 0.1043]], "relaxed_in": "r²SCAN", "before_relaxation": {"source": "a calculated one from the Alexandria database", "space_group": "R-3m", "cell": {"a": 6.869, "c": 16.911}, "sites": [["Na", "3a", 0, 0, 0], ["Na", "9e", 0.5, 0, 0], ["Zn", "3b", 0, 0, 0.5], ["U", "9d", 0.5, 0, 0.5], ["N", "6c", 0, 0, 0.2288], ["N", "18h", 0.1528, 0.8472, 0.1046]]}}, "values": {"formation_energy_eV_per_atom": -0.957, "energy_above_hull_meV_per_atom": 30, "cohesive_energy_eV_per_atom": 4.74, "band_gap_eV": 1.2, "density_g_per_cm3": 7.26, "volume_Å3_per_atom": 14.07, "magnetic_order": "none", "formation_energy_with_spin_orbit_eV_per_atom": -0.999, "band_gap_with_spin_orbit_eV": 0.99, "dimensions_of_bonding": 3, "is_polar": false, "nearest_neighbours_Å": {"U–N": 2.17, "Zn–N": 2.37, "Na–N": 2.52}, "neighbours": {"Na1": "6 N at 2.52 Å [NaN₆ octahedron, angles 77 to 103°]", "Na2": "6 N (2 at 2.62 and 4 at 2.69 Å) [NaN₆ octahedron, angles 80 to 100°]", "Zn": "6 N at 2.37 Å [ZnN₆ octahedron, angles 78 to 102°]", "U": "6 N (4 at 2.17 and 2 at 2.24 Å), 6 Na at 3.41 Å, 4 U at 3.41 Å and 2 Zn at 3.41 Å [UN₆ octahedron, angles 78 to 102°]", "N1": "3 U at 2.24 Å and 3 Na at 2.62 Å", "N2": "2 U at 2.17 Å, 1 Zn at 2.37 Å and 3 Na (1 at 2.52 and 2 at 2.69 Å)"}, "shortest_distances_of_other_pairs_Å": {"Na–Zn": 3.41, "Na–Na": 3.41}, "lowest_mixture_of_other_formulas": [{"formula": "NaUN2", "space_group": "R-3m", "share_of_atoms": 0.75, "formation_energy_eV_per_atom": -1.274, "structure_is_from": "Alexandria"}, {"formula": "NaN2", "space_group": "P4/mmm", "share_of_atoms": 0.144, "formation_energy_eV_per_atom": -0.142, "structure_is_from": "OQMD"}, {"formula": "NaZn13", "space_group": "Fm-3c", "share_of_atoms": 0.067, "formation_energy_eV_per_atom": -0.091, "structure_is_from": "the Materials Project"}, {"formula": "NaN3", "space_group": "C2/m", "share_of_atoms": 0.038, "formation_energy_eV_per_atom": -0.13, "structure_is_from": "the Materials Project"}], "energy_above_that_mixture_meV_per_atom": 30}, "notes_on_the_results": {"notes": ["Through its 6 N, Na1 shares edges with 6 Na and 6 U, and corners with 6 Zn. Through its 6 N, Na2 shares edges with 6 Na, 2 Zn and 4 U, and corners with 6 U. Through its 6 N, Zn shares edges with 6 Na and 6 U, and corners with 6 Na. Through its 6 N, U shares edges with 6 Na, 2 Zn and 4 U, and corners with 6 Na.", "No moments survive from a start with parallel spins.", "Whether the band gap is direct is left open, since the calculated cell is nearly 4 copies of a smaller one, whose bands it folds together."]}, "run_times": {"relaxation_and_ground_state": ["The learned potential PET-OMat, first guess at the structure, which DFT may not use (16 atoms): 9 s on 4 vCPUs (Intel Xeon).", "r²SCAN single point, 3 runs (16 atoms): from 4 s (3×3×3 k-mesh) to 15 s (50 k-points, spin-polarised) on 4 vCPUs, summing to 33 s.", "r²SCAN relaxation (16 atoms, 50 k-points, 6 steps): 35 s on 4 vCPUs (AMD EPYC).", "r²SCAN single point with band energies, 2 runs (16 atoms, 50 k-points): 7 s (bands at 8 k-points) and 12 s (bands at 32 k-points) on 4 vCPUs (AMD EPYC).", "r²SCAN+SOC single point with band energies, 2 runs (16 atoms, 3×3×3 k-mesh): 7 s (bands at 10 k-points) and 7 s (with a search for the band edges over many further k-points) on 16 vCPUs.", "Together these used 10 vCPU-minutes."]}}